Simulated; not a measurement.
{"material": "amorphous SiO₂/largely crystalline HfO₂ with an oxide layer of 50% Sn and 50% Sr", "family": "dipole layers between amorphous silica and largely crystalline hafnia", "design": {"dopant": "Sr", "codopant": "Sn", "share": 50}, "added_cations_1e14_per_cm2": {"Sn": 3.63, "Sr": 3.63}, "method": "Learned potentials made this structure. NEP89 quenched the two films, and PET-MAD relaxed them, and then, with every mass set to 25 u, melted the middle of the stack at 5000 K, held it at 3200 K for 4.5 ps, cooled it to 1400 K in 9 ps and then to 100 K, and relaxed it. r²SCAN at 500 eV (PAW, Γ point, dipole correction) then relaxed it for up to 12 steps, towards 0.12 eV/Å. Atoms tagged 0 stayed where the potentials put them, and those tagged 2 moved as one body. The undoped stacks' and crystalline oxides' values were calculated beforehand in the DFT code, with the same PAW files. A threshold shift is the vacuum step of a blank, which is the same stack with a layer of HfO₂, less this stack's.", "check_against_measurements": "This method missed its check: for six elements, differences between mean shifts were 0.32 V off, where 0.25 was allowed and predicting no change gives 0.44. That supports a large change's direction, and not its size. The other quantities are unchecked. No measured shift was compared for Sn. Measured with Sr alone, in other stacks: the most negative of five caps of unknown dose (Kirsch et al., Applied Physics Letters, 2008), whose shifts were 0.25 to 0.6 V in size (Sivasubramani et al., VLSI Symposium 2007).", "limits": "There is no silicon channel, gate metal or fixed charge, and the layer was put at the interface by hand. The potentials have no explicit long-range electrostatics. PET-MAD's energies favour large dipoles more than r²SCAN's do, so it probably exaggerates differences between layers. The slab's free faces can set its gap. The melt's height is fixed by an assumed volume for each oxide, which the added thickness mostly repeats.", "note": "This is one small glass. Its step scatters from glass to glass by 0.6 to 1.2 V, depending on the layer, so only the mean of many is a prediction. A state's shares are as the DFT code divides it among the atoms, and another division would give other shares.", "zero_of_the_shifts": "The blank only adds HfO₂ to HfO₂, which should shift nothing, yet its vacuum step lies 0.26 ± 0.05 V from that of the stack with no layer, for an unknown cause. So the zero of these shifts is unsure by about that much, and those from the blank were mostly more negative than the measured ones.", "threshold_shift_of_all_cells_V": {"mean": -0.624, "standard_error": 0.077, "cells": 123, "mean_from_the_stack_with_no_layer": -0.378}, "r2SCAN": {"vacuum_step_hafnia_less_silica_eV": -0.409, "slab_gap_eV": 3.042, "highest_filled_state_shares": {"O": 0.95, "Si": 0.0, "Hf": 0.05, "Sr": 0.0, "Sn": 0.0}, "lowest_empty_state_shares": {"O": 0.58, "Si": 0.03, "Hf": 0.04, "Sr": 0.02, "Sn": 0.34}, "threshold_shift_V": -1.183, "largest_force_left_eV_per_angstrom": 0.064, "dopants": {"Sn": {"effective_coordination_number": 5.31, "oxygen_bond_angstrom": 2.034, "share_of_its_oxygens_on_Si": 0.32, "share_of_its_oxygens_on_Hf": 0.63}, "Sr": {"effective_coordination_number": 5.08, "oxygen_bond_angstrom": 2.543, "share_of_its_oxygens_on_Si": 0.65, "share_of_its_oxygens_on_Hf": 0.3}}, "Si_O_Si_bridges": 42, "oxygens_on_one_Si": 12, "O_O_bonds": 0}, "structure_from_the_learned_potentials": {"cell_angstrom": [10.5, 10.5, 29.0], "elements": "O O O Si O Si O Si O O O Si Si O Si O Si O O Si O O O Si Si O O O Si Si O Si O Si O Si O Si O Si O O Si O Si O O O O Si O O O O O O O O O O Si O Si O Si O O O O O Si O O O O O Hf O Hf Hf Hf Hf O O O O Hf O O Hf O O Hf O O Hf O O Hf O O O Hf O O O O Hf O Hf Hf O O O Hf O Hf O Hf O Hf O O Hf O O O O O O O O O O Hf Hf O Hf O Hf O O Hf O O O O O O O Sr O Sn O Sn O Sr Sr O O O Sr Sn Sn", "tags": "00010110010111000001011011011100011010101001101101001010110000110101000111112111221121212222221222112111212122122211121211122221211211212212211211111111111111111111", "positions_angstrom": [[5.747, 2.725, 7.599], [1.735, 3.892, 5.63], [0.318, 4.396, 7.777], [6.405, 2.862, 9.046], [6.294, 5.914, 7.459], [4.003, 4.429, 10.274], [2.834, 4.613, 9.167], [0.259, 4.372, 6.149], [9.318, 0.576, 5.369], [6.384, 7.28, 15.25], [5.131, 6.697, 5.363], [9.591, 9.822, 10.766], [1.199, 4.839, 9.147], [1.292, 5.308, 12.875], [8.843, 1.992, 6.029], [10.344, 5.91, 5.746], [7.461, 5.685, 8.561], [9.013, 8.357, 6.008], [1.593, 8.544, 7.733], [6.348, 5.788, 11.297], [6.5, 4.325, 5.408], [5.612, 9.252, 9.767], [9.881, 9.577, 12.314], [5.953, 2.95, 6.01], [1.398, 8.056, 9.225], [6.306, 6.85, 12.59], [3.918, 0.04, 8.595], [0.794, 4.085, 10.544], [7.878, 7.192, 16.047], [4.228, 8.971, 8.966], [9.634, 3.344, 5.539], [9.035, 6.769, 6.21], [1.346, 0.962, 8.401], [1.628, 4.008, 12.011], [6.72, 4.384, 11.904], [6.416, 5.857, 5.83], [0.235, 8.752, 10.11], [2.049, 9.017, 6.25], [6.888, 1.362, 9.453], [10.226, 0.905, 8.432], [7.251, 6.362, 10.033], [4.352, 7.884, 7.702], [3.193, 3.701, 6.358], [1.081, 6.47, 9.353], [5.428, 6.765, 13.978], [0.735, 9.336, 5.393], [2.911, 8.391, 9.881], [4.808, 5.8, 10.618], [9.304, 1.963, 7.598], [6.582, 0.004, 10.363], [8.743, 6.346, 7.783], [9.842, 10.011, 7.705], [3.269, 3.958, 11.651], [4.4, 3.028, 5.445], [7.987, 9.643, 10.51], [3.531, 5.275, 6.839], [5.103, 3.272, 9.961], [1.515, 2.528, 12.694], [7.236, 1.981, 5.694], [2.794, 10.474, 6.358], [9.833, 9.723, 6.105], [7.792, 6.409, 5.255], [1.873, 1.34, 13.755], [8.887, 7.885, 14.97], [3.943, 6.858, 6.466], [9.899, 0.751, 10.016], [7.516, 4.09, 8.878], [7.586, 0.302, 17.924], [2.828, 7.73, 5.652], [3.059, 2.506, 7.48], [2.815, 0.906, 7.71], [5.986, 0.562, 11.737], [2.698, 7.295, 15.787], [2.28, 10.316, 16.553], [2.114, 5.662, 19.704], [0.43, 0.23, 18.192], [0.424, 5.686, 23.314], [2.154, 2.953, 20.084], [8.706, 4.565, 18.074], [0.454, 1.608, 19.683], [2.175, 8.351, 22.21], [7.423, 5.687, 23.314], [2.212, 4.616, 16.244], [9.116, 8.243, 19.982], [7.425, 6.939, 21.731], [0.692, 2.693, 17.951], [9.174, 8.35, 22.213], [5.924, 1.941, 15.566], [7.422, 4.215, 21.927], [5.671, 3.099, 22.217], [0.423, 9.465, 21.927], [9.172, 4.539, 23.742], [7.425, 0.434, 23.32], [7.422, 1.688, 21.739], [7.983, 0.245, 14.417], [0.424, 0.434, 23.321], [5.678, 9.787, 23.742], [2.174, 4.537, 23.744], [2.071, 4.207, 18.252], [2.314, 0.419, 19.728], [7.426, 9.468, 21.923], [4.676, 0.51, 18.198], [7.45, 7.0, 19.547], [7.675, 2.839, 17.836], [5.668, 1.731, 23.693], [6.978, 5.456, 18.496], [2.172, 6.979, 23.682], [0.368, 6.724, 19.542], [5.673, 6.982, 23.684], [3.922, 5.687, 23.313], [7.588, 1.725, 19.51], [3.92, 4.214, 21.924], [9.172, 9.786, 23.745], [9.175, 1.729, 23.693], [7.821, 1.36, 16.163], [0.433, 8.169, 18.064], [4.228, 1.232, 16.414], [2.171, 1.727, 23.695], [0.571, 1.352, 16.388], [5.671, 4.541, 23.739], [3.914, 1.741, 19.537], [3.487, 2.715, 17.797], [9.179, 0.414, 19.873], [2.171, 3.096, 22.219], [0.423, 6.938, 21.729], [3.924, 6.939, 21.729], [2.176, 9.785, 23.74], [4.044, 5.465, 18.1], [9.176, 6.98, 23.686], [9.453, 2.452, 15.954], [2.094, 8.141, 20.122], [0.423, 1.687, 21.737], [0.25, 5.305, 17.96], [0.993, 8.531, 14.337], [9.172, 3.099, 22.218], [3.804, 6.954, 19.539], [3.92, 1.688, 21.737], [5.676, 8.351, 22.21], [9.1, 5.722, 19.764], [3.926, 0.434, 23.32], [3.928, 9.467, 21.926], [9.203, 2.955, 19.992], [9.221, 9.556, 18.312], [0.424, 4.214, 21.927], [5.735, 2.524, 20.076], [8.496, 5.702, 16.304], [4.219, 7.829, 13.655], [3.671, 8.243, 18.102], [2.521, 1.943, 15.154], [4.866, 5.323, 14.51], [0.433, 6.187, 15.494], [4.601, 10.068, 15.306], [3.798, 5.737, 16.172], [7.888, 7.946, 17.544], [2.111, 9.396, 18.407], [9.607, 10.295, 16.307], [6.155, 9.58, 13.536], [1.884, 7.606, 12.273], [5.656, 7.774, 20.066], [0.436, 0.831, 14.338], [2.727, 0.04, 13.291], [5.497, 2.731, 12.93], [2.899, 9.116, 14.948], [9.724, 9.658, 14.334]]}, "structure_after_r2SCAN": {"cell_angstrom": [10.5, 10.5, 29.0], "elements": "O O O Si O Si O Si O O O Si Si O Si O Si O O Si O O O Si Si O O O Si Si O Si O Si O Si O Si O Si O O Si O Si O O O O Si O O O O O O O O O O Si O Si O Si O O O O O Si O O O O O Hf O Hf Hf Hf Hf O O O O Hf O O Hf O O Hf O O Hf O O Hf O O O Hf O O O O Hf O Hf Hf O O O Hf O Hf O Hf O Hf O O Hf O O O O O O O O O O Hf Hf O Hf O Hf O O Hf O O O O O O O Sr O Sn O Sn O Sr Sr O O O Sr Sn Sn", "tags": "00010110010111000001011011011100011010101001101101001010110000110101000111112111221121212222221222112111212122122211121211122221211211212212211211111111111111111111", "positions_angstrom": [[5.747, 2.725, 7.599], [1.735, 3.892, 5.63], [0.318, 4.396, 7.777], [6.403, 2.862, 9.049], [6.294, 5.914, 7.459], [3.979, 4.396, 10.249], [2.819, 4.586, 9.133], [0.259, 4.372, 6.149], [9.318, 0.576, 5.369], [6.163, 7.25, 15.144], [5.131, 6.697, 5.363], [9.557, 9.79, 10.683], [1.195, 4.832, 9.129], [1.21, 5.233, 12.829], [8.843, 1.992, 6.029], [10.344, 5.91, 5.746], [7.461, 5.685, 8.561], [9.013, 8.357, 6.008], [1.593, 8.544, 7.733], [6.319, 5.781, 11.245], [6.5, 4.325, 5.408], [5.608, 9.228, 9.73], [9.76, 9.493, 12.221], [5.953, 2.95, 6.01], [1.407, 8.046, 9.217], [6.223, 6.847, 12.511], [3.918, 0.04, 8.595], [0.748, 4.066, 10.484], [7.677, 7.184, 15.886], [4.216, 8.965, 8.962], [9.634, 3.344, 5.539], [9.035, 6.769, 6.21], [1.346, 0.962, 8.401], [1.57, 3.956, 11.946], [6.716, 4.38, 11.832], [6.416, 5.857, 5.83], [0.228, 8.741, 10.065], [2.049, 9.017, 6.25], [6.901, 1.359, 9.406], [10.226, 0.905, 8.432], [7.238, 6.381, 10.01], [4.352, 7.884, 7.702], [3.193, 3.701, 6.358], [1.095, 6.463, 9.343], [5.266, 6.732, 13.842], [0.735, 9.336, 5.393], [2.91, 8.385, 9.872], [4.794, 5.766, 10.54], [9.304, 1.963, 7.598], [6.582, -0.015, 10.289], [8.743, 6.346, 7.783], [9.842, 10.011, 7.705], [3.219, 3.95, 11.613], [4.4, 3.028, 5.445], [7.978, 9.619, 10.34], [3.531, 5.275, 6.839], [5.078, 3.231, 9.947], [1.431, 2.427, 12.483], [7.236, 1.981, 5.694], [2.794, 10.474, 6.358], [9.833, 9.723, 6.105], [7.792, 6.409, 5.255], [1.732, 1.25, 13.567], [8.646, 7.888, 14.781], [3.943, 6.858, 6.466], [9.903, 0.746, 10.01], [7.516, 4.09, 8.878], [7.37, 0.326, 17.701], [2.828, 7.73, 5.652], [3.059, 2.506, 7.48], [2.815, 0.906, 7.71], [5.981, 0.541, 11.654], [2.52, 7.206, 15.545], [2.085, 10.332, 16.38], [1.906, 5.725, 19.472], [0.213, 0.268, 17.993], [0.198, 5.756, 23.079], [1.93, 3.015, 19.847], [8.497, 4.578, 17.935], [0.226, 1.658, 19.46], [1.949, 8.42, 21.975], [7.197, 5.756, 23.079], [1.997, 4.57, 16.021], [8.895, 8.304, 19.768], [7.198, 7.008, 21.496], [0.476, 2.728, 17.729], [8.947, 8.419, 21.978], [5.742, 1.943, 15.354], [7.195, 4.284, 21.692], [5.444, 3.169, 21.981], [0.196, 9.535, 21.692], [8.946, 4.608, 23.507], [7.198, 0.504, 23.085], [7.195, 1.758, 21.504], [7.812, 0.255, 14.22], [0.197, 0.503, 23.086], [5.452, 9.857, 23.507], [1.947, 4.606, 23.509], [1.844, 4.24, 18.053], [2.095, 0.476, 19.508], [7.2, 9.537, 21.688], [4.523, 0.556, 18.022], [7.229, 7.044, 19.339], [7.464, 2.86, 17.593], [5.442, 1.8, 23.458], [6.758, 5.468, 18.334], [1.945, 7.048, 23.447], [0.155, 6.77, 19.33], [5.447, 7.051, 23.449], [3.696, 5.756, 23.077], [7.342, 1.765, 19.276], [3.694, 4.283, 21.689], [8.945, 9.855, 23.51], [8.949, 1.798, 23.458], [7.65, 1.381, 15.957], [0.214, 8.209, 17.847], [4.056, 1.236, 16.231], [1.944, 1.796, 23.46], [0.395, 1.386, 16.177], [5.444, 4.61, 23.503], [3.701, 1.786, 19.32], [3.259, 2.714, 17.559], [8.954, 0.483, 19.658], [1.945, 3.166, 21.984], [0.197, 7.008, 21.494], [3.697, 7.009, 21.494], [1.95, 9.854, 23.505], [3.847, 5.468, 17.887], [8.949, 7.049, 23.451], [9.28, 2.46, 15.712], [1.88, 8.191, 19.893], [0.197, 1.756, 21.502], [0.034, 5.322, 17.762], [0.797, 8.502, 14.253], [8.945, 3.168, 21.983], [3.603, 6.994, 19.298], [3.694, 1.757, 21.502], [5.45, 8.42, 21.975], [8.892, 5.788, 19.574], [3.699, 0.503, 23.085], [3.702, 9.536, 21.691], [8.957, 3.032, 19.729], [9.002, 9.598, 18.121], [0.197, 4.283, 21.692], [5.515, 2.596, 19.841], [8.294, 5.702, 16.136], [4.067, 7.786, 13.487], [3.416, 8.262, 17.852], [2.373, 1.9, 14.943], [4.714, 5.268, 14.316], [0.211, 6.12, 15.277], [4.418, 10.038, 15.17], [3.605, 5.652, 15.953], [7.687, 7.969, 17.352], [1.879, 9.434, 18.221], [9.411, 10.331, 16.117], [5.988, 9.528, 13.439], [1.763, 7.56, 12.239], [5.432, 7.834, 19.818], [0.272, 0.807, 14.14], [2.544, -0.083, 13.132], [5.525, 2.697, 12.868], [2.72, 9.075, 14.848], [9.546, 9.635, 14.2]]}, "run_times": ["melt and quench of 2 cells with the learned potential PET-MAD, 64 runs (164 atoms): 2,154 to 6,388 s each on 4 vCPUs (AMD EPYC, Intel Xeon).", "r²SCAN relaxation, 127 runs (164 atoms): 113 to 1,072 s each on 16 vCPUs (AMD EPYC, Intel Xeon).", "HSE06 single point, 3 runs (164 atoms): 432 to 1,224 s each on 16 vCPUs (AMD EPYC, Intel Xeon)."]}